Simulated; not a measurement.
{"formula": "ZnSiN2", "space_group": "Pna2_1", "property": "relaxed structure and ground state", "method": {"name": "LAK", "program": "VASP 6.6.1", "in_general": "The crystal is relaxed with density functional theory in VASP, a plane-wave PAW code, using LAK, a meta-GGA functional, with spin. DFT starts from a learned potential's guess (PET-MAD or PET-OMat) where that lies near the starting structure, and from the starting structure too where the guess goes far. A few collinear magnetic orders are tried wherever a moment survives, and the relaxation keeps the starting symmetry unless such an order lowers it. All this is at 0 K, for perfectly ordered crystals, without zero-point energy, spin–orbit coupling, a Hubbard U or long-range dispersion forces. VASP gives the energies, forces and stresses, and our own optimiser moves the atoms and the cell, with the stress corrected for the finite cutoff."}, "values": {"volume_Å3_per_atom": 10.49, "density_g_per_cm3": 4.81, "formation_energy_eV_per_atom": -0.923, "band_gap_eV": 4.04, "least_direct_gap_eV": 4.41, "magnetic_order": "none"}, "structure": {"cell": {"a": 5.265, "b": 6.309, "c": 5.051}, "sites": [["Zn", "4a", 0.0843, 0.1243, 0], ["Si", "4a", 0.0714, 0.6252, 0.0018], ["N", "4a", 0.0535, 0.5967, 0.3458], ["N", "4a", 0.1099, 0.1539, 0.4087]], "relaxed_in": "LAK", "starting_structure": "a calculated one from the Materials Project", "before_relaxation": {"space_group": "Pna2_1", "cell": {"a": 5.239, "b": 6.252, "c": 5.025}, "sites": [["Zn", "4a", 0.0835, 0.1244, 0], ["Si", "4a", 0.0727, 0.6251, 0.0006], ["N", "4a", 0.0557, 0.5985, 0.3462], ["N", "4a", 0.108, 0.1522, 0.4054]]}}, "notes_on_the_results": {"notes": ["Relaxed ZnSiN₂: space group Pna2_1, 16 atoms in the primitive cell, 10.49 Å³ per atom, 4.81 g/cm³", "Neighbours: Zn has 4 N (1 at 2.06, 1 at 2.07 and 2 at 2.08 Å) [ZnN₄ tetrahedron, angles 105 to 118°]. Si has 4 N (1 at 1.74 and 3 at 1.75 Å) [SiN₄ tetrahedron]. N1 has 2 Si at 1.74 and 1.75 Å (124° apart) and 2 Zn at 2.06 and 2.07 Å. N2 has 2 Si at 1.75 Å (122° apart) and 2 Zn at 2.08 Å. The shortest Zn–Si distance is 3.01 Å, Si–Si 3.07 Å and Zn–Zn 3.07 Å.", "Formation energy: −0.923 eV per atom, from hcp Zn (space group P6_3/mmc), Si (space group Fd-3m) and N₂ molecules.", "Magnetism: no moments survive from a start with parallel spins.", "Band gap (LAK): 4.04 eV, indirect, from the zone-boundary point k = (0, 0.5, 0.5) to Γ. The least direct gap is 4.41 eV, at Γ. Here k is in the reciprocal axes of the conventional cell."]}, "run_times": {"this_calculation": ["VASP, LAK single point, 2 runs (16 atoms): 2.4 min (36 k-points, spin-polarised, light settings) and 3.5 min (120 k-points) on 4 vCPUs (AMD EPYC).", "The learned potential PET-OMat, finite-difference Hessian to precondition DFT's relaxation (16 atoms): 5 s on 4 vCPUs (AMD EPYC).", "VASP, LAK relaxation (16 atoms, 36 k-points, 4 steps): 5.8 min on 4 vCPUs (AMD EPYC).", "VASP, LAK single point with band energies (16 atoms, 72 k-points, bands at 109 k-points): 4.5 min on 16 vCPUs (AMD EPYC).", "Together these used 2.0 vCPU-hours."]}}